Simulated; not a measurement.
{"formula": "Mg2GeSe4", "space_group": "Pnma", "property": "point defect", "of": {"defect": "Pr on Mg's site", "site": ["Mg", "4c", 0.2312, 0.25, 0.4968]}, "method": {"name": "HSE06 supercell at one k-point, with the atoms held where r²SCAN left them after a search in PBEsol, and corrected for its size, with the 4f electrons of Pr held in the core, as many as Pr³⁺ has", "program": "VASP 6.6.1, with our DFT code for the band gap and the permittivities, and pydefect 0.10.1 for the correction", "known_error": "This sort of defect wasn't checked systematically, but donors' levels deeper than 0.1 eV were 0.3 eV from measured ones on average, and anion vacancies' 0.5 eV; any level at which the 4f shell of Pr gains or loses an electron is missing, and so is any charge that needs one."}, "notes": ["VASP then ran HSE06 on six of the defect's structures and on the perfect cell, with the atoms held. Those are the states that were stable in r²SCAN or might become so, and the hybrid hasn't tested any other charge. The valence-band top is the perfect cell's highest level, moved by r²SCAN's step from its k-point to the true top, and the gap of 2.4 eV is HSE06's by our DFT code.", "The 4f electrons of Pr are held in the core, so any band edge, level or trapping that they would bring is left out.", "This Pr has its usual valence at a charge of +1, so at −1 the last electrons may be trapped on the host's atoms beside it. Only the nearest neighbours are listed, so longer bonds may be left out.", "The remaining notes are on the crystal's structure and ground state.", "The gap in r²SCAN is typically 20 to 30% too narrow, by our tests."], "caution": "Some of these results are doubtful; see the notes after them.", "values": {"host_band_gap_eV": 2.43, "stable_charges": null, "transition_levels": [{"charges": "+1/-1", "above_valence_band_eV": null, "below_conduction_band_eV": null}]}, "structure": {"cell": {"a": 13.503, "b": 7.856, "c": 6.341}, "sites": [["Mg", "4a", 0, 0, 0], ["Mg", "4c", 0.2312, 0.25, 0.4968], ["Ge", "4c", 0.4116, 0.25, 0.9108], ["Se", "4c", 0.0709, 0.25, 0.748], ["Se", "4c", 0.4073, 0.25, 0.2787], ["Se", "8d", 0.168, 0.5157, 0.2458]], "relaxed_in": "r²SCAN", "starting_structure": "a calculated one from the Materials Project"}, "ground_state": {"method": "r²SCAN", "program": "our DFT code", "energy_above_hull_meV_per_atom": 0, "magnetic_order": "none"}, "notes_on_the_results": {"notes": ["Charges from +1 to −3 were calculated, in a supercell of 56 atoms whose images lie 10.1 Å apart. There, at one mean-value k-point, away from Γ, VASP relaxed 24 defect structures with PBEsol, and then, with r²SCAN, the best at each charge that the defect held. A relaxation stops, often at its first step in the second functional, once it is predicted to gain under 4 meV more in the first or 8 meV in the second, and that gain is counted. One that runs out of steps may have up to 50 meV left. The size correction (after Kumagai and Oba) uses a static permittivity of 9.8 to 11.5 by axis. Of two sites it is on the one that is lowest at a charge of +1, by 0.10 eV in PBEsol. Its other charges were started only there, and on another site its levels may differ.", "As the Fermi level rises through the gap, the defect's charge seems to go from +1 to −1. (+1/−1) isn't settled: at a charge of 0, the study in r²SCAN, with self-interaction taken out, traps its electron, and the hybrid binds it less than that study does, and by under 0.6 eV if at all, on a structure from that study. Whatever that state's energy, the charges +1 and −1 cross 2.14 eV above the valence-band top and 0.29 eV below the conduction-band bottom, so the donor level is at least that deep. The charge of −1 may not be stable at all, since the state at a charge of 0 may lie lower.", "Counting from the valence-band top, the study from r²SCAN's energies, in the same gap, has (+1/0) at 2.04 eV; (0/−1) at 2.20 eV. That study's energy at a charge of 0 isn't plain r²SCAN's, whose self-interaction tends to spread a carrier. The trapped electron's energy is taken from its orbital, as calculated in the same structure without that carrier. Not all of that study's levels are settled.", "At a charge of +1, it has 6 Se at 2.88 to 2.97 Å, where Mg had 6 Se at 2.69 to 2.78 Å. At a charge of −1, it has 6 Se at 2.73 to 3.25 Å, where Mg had 6 Se at 2.69 to 2.78 Å, and lies 0.5 Å off the site, and one Se atom has moved 1.2 Å off its site.", "With self-interaction taken out, the study in r²SCAN traps an electron 0.39 eV from the conduction-band bottom, at a charge of 0. Methods can differ by half an eV or more on such a carrier, even on one structure.", "These further numbers aren't settled. A state at a charge of 0 isn't counted, since a carrier is bound less than in r²SCAN with its self-interaction taken out. If it is counted, then by HSE06's own states, at +1, 0, −1, −2 and −3, the metastable (+1/0) lies 0.18 eV below the conduction-band bottom.", "HSE06 often makes so wide a gap too narrow, by a few tenths of an eV or, in the widest, by over 2 eV, so levels may lie further from one edge or both than is given, and one just inside the true gap may be missed.", "The remaining notes are on the crystal's structure and ground state.", "Learned potentials relaxed some other structures of this formula and put them higher, and DFT didn't calculate them, so one may still be lower."]}, "run_times": {"this_property": ["Our DFT code, r²SCAN single point (28 atoms, 18 k-points): 24 s on 4 vCPUs (AMD EPYC).", "Our DFT code, HSE06 single point with band energies (28 atoms, 18 k-points, bands at 1 k-point): 2.7 min on 32 vCPUs (AMD EPYC).", "Our DFT code, r²SCAN single point with band energies (28 atoms, 32 k-points, bands at 4 k-points): 13 s on 16 vCPUs (AMD EPYC).", "Our DFT code, r²SCAN DFPT Γ-point phonons, permittivity and Born charges with their ground state (28 atoms, 24 k-points, further k-points of its own for the field's response): 5.5 min on 16 vCPUs (AMD EPYC).", "pydefect, finite-size charge corrections, 36 runs: 2 to 4 s each on 4 vCPUs, summing to 89 s.", "Its runs, timed or not, include those on the perfect crystal, and the semilocal search for the defect's structures."]}}